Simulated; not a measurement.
{"formula": "GaAsO4", "space_group": "P3_121", "property": "point defect", "of": {"defect": "As vacancy"}, "method": {"name": "r²SCAN supercell at one k-point, searched from several starting structures in PBEsol, corrected for its size, and set against HSE06's band edges", "program": "VASP 6.6.1, with our DFT code for the band edges and the permittivity, and pydefect 0.10.1 for the correction", "known_error": "This sort of defect wasn't checked systematically, but donors' levels deeper than 0.1 eV were 0.4 eV from measured ones on average, and anion vacancies' 0.6 eV; formation energies were 0.5 eV off for Schottky and Frenkel pairs, nearly all in halides, and a like calculation of neutral oxygen vacancies was 0.8 eV off."}, "notes": ["Charges from +3 to −5 were calculated, in a supercell of 72 atoms whose images lie 10.0 Å apart. There, at one mean-value k-point, away from Γ, VASP relaxed 62 defect structures with PBEsol, and then, with r²SCAN, the best at each charge that the defect held. A relaxation stops, often at its first step in the second functional, once it is predicted to gain under 4 meV more in the first or 8 meV in the second, and that gain is counted. One that runs out of steps may have up to 50 meV left. The size correction (after Kumagai and Oba) uses a static permittivity of 5.9 to 6.0 by axis.", "Only the nearest neighbours are listed, so longer bonds may be left out.", "The remaining notes are on the crystal's structure and ground state.", "The gap in r²SCAN is typically 20 to 30% too narrow, by our tests."], "caution": "Some of these results are doubtful; see the notes after them.", "values": {"stable_charges": null, "transition_levels": null, "formation_energy_with_fermi_level_at_valence_band_top_eV": null, "formation_energy_with_fermi_level_in_mid_gap_eV": null}, "structure": {"cell": {"a": 4.999, "c": 11.439}, "sites": [["Ga", "3a", 0.451, 0, "1/3"], ["As", "3b", 0.4491, 0, "5/6"], ["O", "6c", 0.0801, 0.6825, 0.2836], ["O", "6c", 0.1014, 0.7044, 0.7949]], "relaxed_in": "r²SCAN", "starting_structure": "a measured one from the Crystallography Open Database"}, "ground_state": {"method": "r²SCAN", "program": "our DFT code", "energy_above_hull_meV_per_atom": 0, "magnetic_order": "none"}, "notes_on_the_results": {"notes": ["The band edges are HSE06's, by our DFT code, 5.4 eV apart. Aligned by the mean electrostatic potential, HSE06's valence-band top lies 0.84 eV below r²SCAN's, and its conduction-band bottom 0.45 eV above r²SCAN's, whose gap is 4.11 eV with the supercell's settings. Unless it is said below, a deep level stays put while those edges move, so its depth changes by that edge's shift.", "The defect's levels aren't settled, since at a charge of −5 the whole cell rearranged. Started from the same rearrangement, the perfect supercell gains nothing that matters in PBEsol, so the rearrangement is the defect's own, and reaches too far for this cell.", "The study goes on without counting those runs of the defect, so none of the numbers below is settled. That leaves no calculated state at a charge of −5, though one there may be stable. It may lie far lower, so any formation energy below may be far too high, and any charge beyond those that were calculated is a guess. As the Fermi level rises through the gap, the defect's charge goes from +3 to +2, then 0, then −1, then −3. (+3/+2) lies 0.66 eV above the valence-band top and 4.74 eV below the conduction-band bottom. (+2/0) lies 2.79 eV above the valence-band top and 2.61 eV below the conduction-band bottom. It takes more than one electron at once (negative U), and there the charge +1 lies 0.51 eV higher. (0/−1) lies 3.50 eV above the valence-band top and 1.91 eV below the conduction-band bottom. (−1/−3) lies 4.24 eV above the valence-band top and 1.16 eV below the conduction-band bottom. It takes more than one electron at once (negative U), and there the charge −2 lies 0.14 eV higher.", "At a charge of −3, one O atom nearby moves 1.3 Å, and then has 1 O at 1.47 Å, while 2 other O atoms move 0.9 to 1.0 Å away from the site. At a charge of −1, one O atom nearby moves 1.5 Å towards the site, and then has 1 As at 1.68 Å and 1 Ga at 1.81 Å, while 4 other O atoms move 0.8 to 1.5 Å, and 3 atoms have between them formed 2 O–O bonds of 1.42 to 1.48 Å. At a charge of 0, with one unpaired electron and 97% of the atoms' spin on four O, one O atom nearby moves 1.5 Å, and then has 1 O at 1.41 Å, while one other O atom moves 1.5 Å, and 4 atoms have between them formed 2 O–O bonds of 1.41 Å. At a charge of +2, with one unpaired electron and 95% of the atoms' spin on four O, one O atom nearby moves 1.7 Å, into the empty site, and then has 1 O at 1.31 Å, while one other O atom moves 1.7 Å, and 4 atoms have between them formed 2 O–O bonds of 1.31 Å. At a charge of +3, one O atom nearby moves 1.7 Å, into the empty site, and then has 1 O at 1.20 Å, while 2 other O atoms move 1.0 to 1.4 Å, and 4 atoms have between them formed 2 O–O bonds of 1.20 to 1.26 Å.", "Formation energy, not settled: 7.14 eV with the Fermi level in mid-gap (1.07 eV at the valence-band top and 3.09 eV at the conduction-band bottom), under the conditions of growth that favour the defect most, with a chemical potential, counted from the element at 0 K, of −1.93 eV for As, in equilibrium with O₂ gas at 1000 K and 1 bar and solid Ga₂O₃ from the Materials Project. Under the conditions that favour it least, it costs 1.04 eV more.", "At a charge of −1 the defect can capture a hole from the valence-band top, which frees 3.50 eV. Its luminescence isn't settled, since its levels aren't, so these numbers are only for information. The atoms then rearrange, by 17.6 amu^½ Å in mass-weighted distance, and give 1.68 eV to phonons, so the emission peaks at 1.82 eV. Of that relaxation, 0.32 eV is the correction for the cell's size, mostly for the ions' polarisation beyond it. The motion and its forces are only those within the cell. An atom moves by 1.5 Å or more, so that distance is too long if a like site lies nearer. By the forces that set off that motion, the phonons' mean energy is 42 meV, and so the Huang–Rhys factor is 40. That makes the band 0.62 eV wide at half its height in the cold, and 0.76 eV at 300 K. The two states' parabolas cross 0.49 eV up, which is the classical barrier to capture without light. Any error in HSE06's gap passes into these energies.", "At a charge of −1, −3 and −5 at least one starting structure didn't settle, or rearranged the whole cell, and is left out. At a charge of −3 or above, the vacancy's holes can bond the anions around it in many ways. So further starting structures brought those anions together, or moved one towards the empty site. The most promising new structures, if any, were also relaxed in r²SCAN, and count where it finds them clearly lower. A still lower one isn't ruled out.", "These further numbers aren't settled. A state at a charge of −5 isn't counted, since the whole cell rearranged. If it is counted, then by r²SCAN's own states, at +3, +2, +1, 0, −1, −2, −3 and −5, (−3/−5) lies 0.73 eV below the conduction-band bottom."]}, "run_times": {"this_property": ["Our DFT code, r²SCAN single point (18 atoms, 50 k-points): 8 s on 4 vCPUs (AMD EPYC 9R45).", "Our DFT code, HSE06 single point (18 atoms, 36 k-points): 29 s on 16 vCPUs (AMD EPYC).", "Our DFT code, r²SCAN single point with band energies (18 atoms, 72 k-points, bands at 4 k-points): 12 s on 4 vCPUs (Intel Xeon 6975P-C).", "Our DFT code, r²SCAN DFPT Γ-point phonons, permittivity and Born charges with their ground state (18 atoms, 50 k-points, further k-points of its own for the field's response): 1.8 min on 4 vCPUs (Intel Xeon 6975P-C).", "pydefect, finite-size charge corrections, 68 runs: 2 to 3 s each on 4 vCPUs, summing to 2.5 min.", "Its runs, timed or not, include those on the perfect crystal, and any on an element, but not those behind its hull of competing phases."]}}